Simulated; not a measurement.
{"formula": "Pt7Cu", "space_group": "Fm-3m", "property": "orbital make-up of the electronic states", "method": {"name": "r²SCAN, with Löwdin's projections of the states", "program": "our DFT code", "known_error": "In our tests on 61 crystals, our DFT code and VASP agreed within 0.05 eV on a centre and 1 point on a share nine times in ten, but another choice of orbitals often changes a share by 10 to 60% of itself, and typically moves a centre by 0.1 eV, or by 0.3 for an early metal's d and 0.7 for a metal's p."}, "notes": ["Our DFT code projects the states on free atoms' orbitals, made orthogonal by Löwdin's method, and our own script averages over energy, so counts and shares are approximate.", "A shell's centre is the mean energy of the middle 80% of its filled states, over all its element's atoms, and its marks are the means around their 10% and 90% points. Its count includes its share of the bonds, so a formally empty shell has one too.", "Energies are from the Fermi level, and states are counted down to −12 eV. A shell may have gaps between its marks, so its centre is a mean and needn't be a level. Weight in a distant band can pull a mark far out, and the centre too.", "Densities of states are of both spins, and are converged to about 5%, except beside narrow peaks and in dips. Those at the Fermi level are averaged over about 0.1 eV, so beside a steep edge they take in its tail.", "The rest of the states lies in shells that aren't named, such as most elements' outer s, or in no orbital, as between the atoms. Most metals' empty p shells aren't projected on, so their neighbours' counts and shares take in part of that weight.", "These states are calculated without spin–orbit coupling, which would split Pt 5d."], "values": {"filled_shells": {"Pt 5d": {"electrons_per_atom": 8.9, "centre_eV": -3.48, "lower_mark_eV": -6.2, "upper_mark_eV": -0.7}, "Cu 3d": {"electrons_per_atom": 9.8, "centre_eV": -1.9, "lower_mark_eV": -3.7, "upper_mark_eV": -0.7}}, "states_at_the_fermi_level_per_eV_per_atom": 1.16, "mean_states_per_eV_per_atom_in_ranges_from_the_fermi_level": {"−1.5 to 0 eV": 1.39, "−0.3 to 0 eV": 1.13, "0 to 0.3 eV": 1.12, "0 to 1.5 eV": 0.52}, "shares_at_the_fermi_level_percent": {"Pt 5d": 93, "Cu 3d": 2, "the rest": 5}, "states_at_the_fermi_level_per_eV_per_atom_of_its_element": {"Pt 5d": 1.24, "Cu 3d": 0.16}}, "structure": {"cell": {"a": 7.806}, "sites": [["Pt", "4a", 0, 0, 0], ["Pt", "24d", 0, 0.25, 0.25], ["Cu", "4b", 0.5, 0.5, 0.5]], "relaxed_in": "r²SCAN", "starting_structure": "a measured one from the Crystallography Open Database"}, "ground_state": {"method": "r²SCAN", "program": "our DFT code", "energy_above_hull_meV_per_atom": 0, "magnetic_order": "none"}, "notes_on_the_results": {"notes": ["Within 1.5 eV of the Fermi level the density of states, per eV and atom and averaged over about 0.1 eV, is highest (1.91) at −0.65 eV. Within 1.5 eV of the Fermi level it is lowest (0.27) at +0.95 eV."]}, "run_times": {"this_property": ["Our DFT code, r²SCAN single point with density of states (8 atoms, 8×8×8 k-mesh, 15×15×15 k-mesh for the density of states): 21 s on 4 vCPUs (AMD EPYC)."]}}